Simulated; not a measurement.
{"formula": "Ac2MnSnO6", "space_group": "C2/m", "property": "orbital make-up of the electronic states", "method": {"name": "r²SCAN+U (U = 1.7 eV on Mn), with Löwdin's projections of the states", "program": "our DFT code", "known_error": "In our tests on eleven compounds of Cr to Ni, VASP's U, which acts on other orbitals than our DFT code's, gave the d states 1 to 9 points more of the valence edge, in one made the lowest empty state another band's, and moved the d states' centre up by up to 0.4 eV and the anion's p down by up to 0.6 in the five where those were compared, while another choice of orbitals often changes a share by 10 to 60% of itself."}, "notes": ["Our DFT code projects the states on free atoms' orbitals, made orthogonal by Löwdin's method, and our own script averages over energy, so counts and shares are approximate.", "A shell's centre is the mean energy of the middle 80% of its filled states, over all its element's atoms, and its marks are the means around their 10% and 90% points. Its count includes its share of the bonds, so a formally empty shell has one too.", "What a shell has below the lowest energy that is counted, as in the 2s bands of N, O and F, is left out, so its count can be short.", "Energies are from the valence-band top, and states are counted down to −12 eV, or −17 for Sn 5s. A shell may have gaps between its marks, so its centre is a mean and needn't be a level. Weight in a distant band can pull a mark far out, and the centre too.", "The U lowers the filled states of the shell that it acts on and raises the empty ones, so these figures depend on its size.", "The shares of the highest filled and the lowest empty state are means over any states that are degenerate with them. Those within 0.3 eV can differ, since a flatter band nearby can outweigh that state.", "The d shell of Ac is wide enough to take in part of the neighbours' states, so its weight in the filled states can be too high.", "The f shell of Ac is empty in the free atom, so its count is mixed in from other states, and its weight in the filled states depends much on the projection.", "These states are calculated without spin–orbit coupling, which would split Sn 5p.", "The remaining notes are on the crystal's structure and ground state.", "In our tests on oxides of divalent Mn or Ni, the gap in r²SCAN with a U was mostly too narrow, by up to 1.8 eV.", "r²SCAN+U can choose the wrong magnetic order, or give one to a crystal that really has none."], "caution": "Some of these results are doubtful; see the notes after them.", "structure": {"cell": {"a": 10.119, "b": 5.797, "c": 5.882, "beta": 125.28}, "sites": [["Mn", "2a", 0, 0, 0], ["Ac", "4i", 0.2497, 0, 0.7391], ["Sn", "2d", 0, 0.5, 0.5], ["O", "4i", 0.2579, 0, 0.169], ["O", "8j", 0.0508, 0.2534, 0.3083]], "relaxed_in": "r²SCAN+U (U = 1.7 eV on Mn)", "starting_structure": "a calculated one from the Alexandria database"}, "values": {"filled_shells": {"Mn 3d": {"electrons_per_atom": 5.2, "centre_eV": -2.61, "lower_mark_eV": -5.0, "upper_mark_eV": -0.4}, "Ac 6d": {"electrons_per_atom": 1.1, "centre_eV": -4.06, "lower_mark_eV": -5.9, "upper_mark_eV": -2.6}, "Ac 5f": {"electrons_per_atom": 0.4, "centre_eV": -3.75, "lower_mark_eV": -6.6, "upper_mark_eV": -2.4}, "Sn 5s": {"electrons_per_atom": 0.6, "centre_eV": -7.88, "lower_mark_eV": -8.2, "upper_mark_eV": -4.9}, "Sn 5p": {"electrons_per_atom": 0.8, "centre_eV": -5.37, "lower_mark_eV": -6.1, "upper_mark_eV": -3.3}, "O 2p": {"electrons_per_atom": 4.9, "centre_eV": -3.61, "lower_mark_eV": -5.9, "upper_mark_eV": -2.2}}, "shares_within_0.3_eV_of_the_valence_band_top_percent": {"Mn 3d": 51, "O 2p": 42, "Ac 5f": 1, "Ac 6d": 1, "Sn 5s": 1, "Sn 5p": 1, "the rest": 4}, "shares_within_0.3_eV_of_the_conduction_band_bottom_percent": {"Sn 5s": 19, "O 2p": 13, "Ac 5f": 2, "Ac 6d": 1, "the rest": 64}, "shares_of_the_highest_filled_state_percent": {"Mn 3d": 49, "O 2p": 47, "Ac 6d": 1, "Ac 5f": 1, "the rest": 3}, "shares_of_the_lowest_empty_state_percent": {"Sn 5s": 19, "O 2p": 11, "Ac 5f": 2, "the rest": 69}}, "ground_state": {"method": "r²SCAN+U", "program": "our DFT code", "energy_above_hull_meV_per_atom": 0, "magnetic_order": "antiferromagnetic"}, "notes_on_the_results": {"notes": ["The rest of the states lies in shells that aren't named, such as most elements' outer s, or in no orbital, as between the atoms. At the conduction-band bottom it is so large that the named shells are a poor description. Most metals' empty p shells aren't projected on, so their neighbours' counts and shares take in part of that weight."]}, "run_times": {"this_property": ["Our DFT code, r²SCAN+U single point with density of states (20 atoms, 75 k-points, 700-point k-mesh for the density of states, spin-polarised): 1.8 min on 16 vCPUs (AMD EPYC)."]}}